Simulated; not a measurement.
{"formula": "Sr2GdRuO6", "space_group": "I4/m", "property": "electronic permittivity and Born charges", "method": {"name": "HSE06 perturbation theory, with the ions held, on the structure from r²SCAN, in its magnetic order", "program": "dft", "known_error": "In our tests of HSE06 on 15 magnetic insulators, beside four in which it gave no value or didn't finish, the electronic permittivity was typically 6% from the measured one, and no crystal's mean error was much over 10%, except in two compounds of Eu, whose values were 20 and 51% too high, but no tested crystal had a moment on a 4d or 5d metal."}, "notes": ["The indices and the reflectance, at normal incidence, hold well below the gap and above the vibrations, and the polarisability is by Clausius and Mossotti's relation. A single permittivity is a mean over directions, and the single index and the reflectance follow from the mean electronic permittivity. The principal indices are listed lowest first, and the birefringence is their spread.", "Tensors have x along a and y in the plane of a and b, and a Born tensor is that of the atom at its site's listed position, with a row for each direction of the field. An element's sites are numbered in the structure's order.", "The remaining notes are on the crystal's structure and ground state.", "A real form can lie above another if it is made at high pressure or temperature. DFT can also misrank two forms, as r²SCAN puts rutile above anatase, and hcp Co above bcc.", "r²SCAN can choose the wrong magnetic order, or give one to a crystal that really has none."], "caution": "Some of these results are doubtful; see the notes after them.", "values": {"electronic_permittivity": 4.93, "refractive_index": 2.22, "principal_refractive_indices": [2.217, 2.217, 2.23], "birefringence": 0.013, "reflectance_below_the_gap": 0.144, "electronic_polarisability_Å3_per_formula_unit": 18.9, "electronic_permittivity_tensor": [[4.91, 0, 0], [0, 4.91, 0], [0, 0, 4.97]], "born_charges_e": [{"site": "Sr", "mean": 2.52, "tensor": [[2.43, -0.06, 0], [0.06, 2.43, 0], [0, 0, 2.7]]}, {"site": "Gd", "mean": 5.19, "tensor": [[5.11, 0.71, 0], [-0.71, 5.11, 0], [0, 0, 5.36]]}, {"site": "Ru", "mean": 6.37, "tensor": [[6.45, -0.3, 0], [0.3, 6.45, 0], [0, 0, 6.21]]}, {"site": "O1", "mean": -2.75, "tensor": [[-1.63, -0.04, 0], [0.04, -1.63, 0], [0, 0, -4.99]]}, {"site": "O2", "mean": -2.78, "tensor": [[-3.7, -1.61, 0], [-1.51, -2.88, 0], [0, 0, -1.75]]}]}, "structure": {"cell": {"a": 5.773, "c": 8.365}, "sites": [["Sr", "4d", 0, 0.5, 0.25], ["Gd", "2a", 0, 0, 0], ["Ru", "2b", 0, 0, 0.5], ["O", "4e", 0, 0, 0.2665], ["O", "8h", 0.2095, 0.3278, 0]], "relaxed_in": "r²SCAN", "starting_structure": "a calculated one from the Materials Project"}, "ground_state": {"method": "r²SCAN", "program": "dft", "energy_above_hull_meV_per_atom": 12, "magnetic_order": "antiferromagnetic"}, "notes_on_the_results": {"notes": ["Where the gap without exact exchange is narrow or closed, as it is here, HSE06's electronic permittivity can be far off.", "The structure's stability wasn't tested in HSE06. In r²SCAN a vibration at Γ is imaginary, at 79i cm⁻¹.", "The remaining notes are on the crystal's structure and ground state.", "The crystal lies 12 meV per atom above another structure of this formula, one from the Materials Project in space group P2_1/c.", "Without a U, the gap in r²SCAN of a compound with moments on an open d shell can be several times too narrow.", "The ground state leaves out spin–orbit coupling, which is strong on Ru, and can change or remove the moments, and with them the order and any gap."]}, "run_times": {"this_property": ["HSE06 single point (20 atoms, 36 k-points, spin-polarised): 40 s on 16 vCPUs (Intel Xeon).", "HSE06 DFPT permittivity and Born charges with their ground state (20 atoms, 36 k-points, further k-points of its own for the field's response, spin-polarised): 4.3 min on 32 vCPUs (Intel Xeon).", "Together these used 2.5 vCPU-hours."]}}